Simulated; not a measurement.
{"material": "amorphous SiO₂/largely crystalline HfO₂ with an oxide layer of 75% Mg and 25% Li", "family": "dipole layers between amorphous silica and largely crystalline hafnia", "design": {"dopant": "Mg", "codopant": "Li", "share": 25}, "added_cations_1e14_per_cm2": {"Li": 1.81, "Mg": 5.44}, "method": "Learned potentials made this structure. NEP89 quenched the two films, and PET-MAD relaxed them, and then, with every mass set to 25 u, melted the middle of the stack at 5000 K, held it at 3200 K for 4.5 ps, cooled it to 1400 K in 9 ps and then to 100 K, and relaxed it. r²SCAN at 500 eV (PAW, Γ point, dipole correction) then relaxed it for up to 12 steps, towards 0.12 eV/Å. Atoms tagged 0 stayed where the potentials put them, and those tagged 2 moved as one body. The undoped stacks' and crystalline oxides' values were calculated beforehand in the DFT code, with the same PAW files. A threshold shift is the vacuum step of a blank, which is the same stack with a layer of HfO₂, less this stack's.", "check_against_measurements": "This method missed its check: for six elements, differences between mean shifts were 0.32 V off, where 0.25 was allowed and predicting no change gives 0.44. That supports a large change's direction, and not its size. The other quantities are unchecked. No measured shift was compared for Li.", "limits": "There is no silicon channel, gate metal or fixed charge, and the layer was put at the interface by hand. The potentials have no explicit long-range electrostatics. PET-MAD's energies favour large dipoles more than r²SCAN's do, so it probably exaggerates differences between layers. The slab's free faces can set its gap. The melt's height is fixed by an assumed volume for each oxide, which the added thickness mostly repeats.", "note": "This is one small glass. Its step scatters from glass to glass by 0.6 to 1.2 V, depending on the layer, so only the mean of many is a prediction. A state's shares are as the DFT code divides it among the atoms, and another division would give other shares.", "zero_of_the_shifts": "The blank only adds HfO₂ to HfO₂, which should shift nothing, yet its vacuum step lies 0.26 ± 0.05 V from that of the stack with no layer, for an unknown cause. So the zero of these shifts is unsure by about that much, and those from the blank were mostly more negative than the measured ones.", "threshold_shift_of_all_cells_V": {"mean": -0.521, "standard_error": 0.086, "cells": 126, "mean_from_the_stack_with_no_layer": -0.262}, "r2SCAN": {"vacuum_step_hafnia_less_silica_eV": -0.394, "slab_gap_eV": 4.206, "highest_filled_state_shares": {"O": 0.95, "Si": 0.0, "Hf": 0.05, "Mg": 0.0, "Li": 0.0}, "lowest_empty_state_shares": {"O": 0.5, "Si": 0.03, "Hf": 0.44, "Mg": 0.03, "Li": 0.0}, "threshold_shift_V": -0.613, "largest_force_left_eV_per_angstrom": 0.058, "dopants": {"Li": {"effective_coordination_number": 3.58, "oxygen_bond_angstrom": 1.966, "share_of_its_oxygens_on_Si": 0.75, "share_of_its_oxygens_on_Hf": 0.38}, "Mg": {"effective_coordination_number": 4.18, "oxygen_bond_angstrom": 2.035, "share_of_its_oxygens_on_Si": 0.65, "share_of_its_oxygens_on_Hf": 0.61}}, "Si_O_Si_bridges": 39, "oxygens_on_one_Si": 18, "O_O_bonds": 0}, "structure_from_the_learned_potentials": {"cell_angstrom": [10.5, 10.5, 28.0], "elements": "O Si O Si O O O O O O Si O Si O O O O Si O Si O O O Si O O Si O O O O Si Si Si O O Si O Si O O O O O O O Si Si Si O Si O Si Si O Si O O O O Si O Si Si O O O O O O Si O O Hf O O Hf Hf Hf Hf O Hf O O Hf O Hf Hf Hf Hf O Hf O O O Hf O O Hf Hf O O O O O O O O O O O Hf Hf O O O O O Hf O Hf Hf O Hf Hf O O O Hf O O O O O O O Hf O O O O O O O O O O O Mg Li Mg O Mg O Mg O Mg Li Mg", "tags": "011100111010010010100100011001100000111000110001110100000111101111111011211212222112122221111221122112222122121211212221211211122221121111121211111111111111111", "positions_angstrom": [[3.092, 1.121, 7.598], [7.656, 9.827, 15.599], [5.528, 5.839, 9.476], [6.525, 9.356, 11.134], [2.183, 6.984, 5.807], [3.866, 6.94, 7.848], [1.683, 2.226, 9.503], [10.198, 8.441, 9.698], [3.794, 2.422, 11.212], [9.058, 6.115, 8.516], [0.753, 9.354, 10.546], [5.565, 9.463, 7.44], [1.804, 0.98, 8.564], [9.66, 4.985, 12.824], [3.583, 2.873, 5.784], [0.832, 9.074, 6.446], [8.339, 1.418, 10.231], [8.568, 6.41, 7.006], [1.822, 10.147, 9.589], [7.041, 9.083, 8.002], [3.903, 4.361, 8.081], [1.268, 1.389, 19.231], [1.005, 6.893, 8.119], [4.42, 4.039, 6.567], [9.868, 6.897, 6.117], [1.553, 8.492, 11.678], [8.886, 0.616, 11.532], [9.535, 0.22, 5.438], [8.294, 2.97, 8.067], [8.313, 0.817, 15.283], [7.836, 5.836, 11.05], [8.001, 0.454, 5.97], [0.483, 0.132, 6.172], [3.167, 1.306, 5.993], [6.786, 10.088, 5.232], [8.024, 4.979, 6.383], [9.311, 5.149, 11.274], [5.43, 5.333, 11.995], [6.396, 5.156, 10.651], [7.524, 7.674, 7.248], [7.779, 2.079, 5.792], [0.487, 0.898, 7.619], [6.903, 8.972, 9.596], [3.717, 9.117, 14.97], [7.997, 10.326, 7.5], [5.934, 3.531, 6.774], [3.774, 6.914, 6.203], [8.17, 2.938, 9.692], [4.488, 1.178, 12.012], [8.811, 8.732, 15.294], [7.532, 3.424, 6.716], [2.922, 5.618, 10.131], [3.947, 5.738, 8.954], [5.308, 9.598, 5.843], [4.627, 8.132, 5.492], [0.841, 7.464, 6.595], [4.285, 0.281, 5.426], [5.958, 8.025, 11.855], [5.484, 0.113, 11.256], [7.1, 9.766, 17.118], [8.83, 2.077, 14.368], [4.343, 5.45, 5.739], [10.32, 6.878, 9.23], [5.419, 6.854, 12.864], [9.339, 3.804, 10.385], [7.78, 5.964, 16.908], [0.94, 2.715, 12.234], [0.05, 6.086, 10.641], [7.94, 9.828, 11.793], [1.712, 0.873, 5.361], [6.627, 5.207, 17.83], [6.754, 3.614, 10.218], [3.776, 3.123, 20.761], [2.854, 6.113, 14.732], [5.192, 2.014, 13.197], [8.977, 8.37, 22.715], [0.134, 8.473, 15.904], [10.274, 3.118, 22.344], [2.362, 8.371, 21.243], [5.026, 3.119, 22.345], [6.497, 10.119, 20.953], [2.361, 9.305, 13.634], [0.037, 9.743, 17.556], [9.026, 6.618, 20.758], [1.711, 10.1, 18.543], [8.976, 1.372, 22.715], [10.273, 6.618, 22.343], [10.275, 10.118, 22.344], [7.611, 1.369, 21.24], [0.724, 3.97, 13.554], [0.044, 6.901, 17.198], [1.37, 4.813, 17.432], [0.299, 2.882, 17.16], [9.026, 10.118, 20.758], [3.728, 8.372, 22.719], [4.24, 3.227, 16.044], [7.664, 3.17, 14.59], [3.727, 4.876, 22.719], [2.361, 4.872, 21.244], [3.674, 6.88, 18.567], [5.957, 4.144, 16.82], [0.918, 4.869, 22.766], [3.727, 1.372, 22.718], [8.977, 4.871, 22.716], [1.248, 6.621, 20.954], [7.617, 4.884, 19.091], [9.027, 3.119, 20.757], [6.17, 8.368, 22.763], [1.308, 4.94, 15.358], [6.499, 3.118, 20.955], [8.77, 1.562, 12.825], [5.025, 10.118, 22.344], [1.461, 1.662, 15.963], [5.136, 1.475, 16.117], [6.169, 1.369, 22.766], [2.961, 6.279, 16.756], [1.248, 3.119, 20.956], [1.248, 10.121, 20.955], [7.612, 4.869, 21.24], [8.587, 1.437, 18.936], [2.36, 1.37, 21.244], [9.077, 6.407, 18.556], [8.086, 8.139, 19.036], [7.611, 8.37, 21.24], [4.766, 9.962, 16.375], [5.534, 6.243, 18.35], [3.794, 7.198, 13.064], [3.776, 10.12, 20.76], [5.024, 6.618, 22.344], [6.497, 6.619, 20.953], [3.777, 6.622, 20.759], [10.297, 4.735, 18.783], [1.077, 10.235, 14.914], [0.919, 8.369, 22.767], [4.306, 4.647, 14.626], [2.758, 0.296, 17.021], [10.134, 2.613, 19.038], [2.725, 3.231, 17.22], [2.668, 2.464, 14.723], [0.919, 1.368, 22.768], [2.491, 5.236, 19.058], [6.169, 4.868, 22.766], [2.262, 8.297, 19.141], [10.435, 0.075, 11.302], [1.374, 7.642, 14.491], [6.27, 9.915, 14.769], [2.311, 5.091, 12.94], [4.584, 8.631, 17.79], [6.343, 1.469, 14.579], [2.93, 3.497, 9.758], [8.578, 10.021, 18.596], [6.284, 6.568, 14.152], [1.911, 1.511, 11.272], [10.344, 2.44, 14.739], [4.069, 3.799, 12.77], [3.142, 0.281, 12.443], [7.032, 5.05, 15.102], [6.428, 8.118, 18.051], [2.193, 6.552, 11.621]]}, "structure_after_r2SCAN": {"cell_angstrom": [10.5, 10.5, 28.0], "elements": "O Si O Si O O O O O O Si O Si O O O O Si O Si O O O Si O O Si O O O O Si Si Si O O Si O Si O O O O O O O Si Si Si O Si O Si Si O Si O O O O Si O Si Si O O O O O O Si O O Hf O O Hf Hf Hf Hf O Hf O O Hf O Hf Hf Hf Hf O Hf O O O Hf O O Hf Hf O O O O O O O O O O O Hf Hf O O O O O Hf O Hf Hf O Hf Hf O O O Hf O O O O O O O Hf O O O O O O O O O O O Mg Li Mg O Mg O Mg O Mg Li Mg", "tags": "011100111010010010100100011001100000111000110001110100000111101111111011211212222112122221111221122112222122121211212221211211122221121111121211111111111111111", "positions_angstrom": [[3.092, 1.121, 7.598], [7.727, 9.803, 15.593], [5.532, 5.831, 9.471], [6.546, 9.341, 11.129], [2.183, 6.984, 5.807], [3.866, 6.94, 7.848], [1.693, 2.222, 9.508], [10.204, 8.435, 9.697], [3.823, 2.411, 11.206], [9.058, 6.115, 8.516], [0.768, 9.34, 10.542], [5.565, 9.463, 7.44], [1.804, 0.98, 8.564], [9.686, 4.969, 12.818], [3.583, 2.873, 5.784], [0.832, 9.074, 6.446], [8.355, 1.411, 10.238], [8.568, 6.41, 7.006], [1.825, 10.135, 9.57], [7.041, 9.083, 8.002], [3.903, 4.361, 8.081], [1.349, 1.35, 19.218], [1.005, 6.893, 8.119], [4.42, 4.039, 6.567], [9.868, 6.897, 6.117], [1.579, 8.48, 11.664], [8.906, 0.6, 11.535], [9.535, 0.22, 5.438], [8.294, 2.97, 8.067], [8.381, 0.8, 15.305], [7.854, 5.824, 11.036], [8.001, 0.454, 5.97], [0.483, 0.132, 6.172], [3.167, 1.306, 5.993], [6.786, 10.088, 5.232], [8.024, 4.979, 6.383], [9.329, 5.138, 11.27], [5.46, 5.323, 11.988], [6.413, 5.149, 10.641], [7.524, 7.674, 7.248], [7.779, 2.079, 5.792], [0.487, 0.898, 7.619], [6.913, 8.958, 9.59], [3.792, 9.126, 14.93], [7.997, 10.326, 7.5], [5.934, 3.531, 6.774], [3.774, 6.914, 6.203], [8.182, 2.928, 9.694], [4.517, 1.162, 12.0], [8.886, 8.712, 15.283], [7.532, 3.424, 6.716], [2.924, 5.611, 10.13], [3.947, 5.738, 8.954], [5.308, 9.598, 5.843], [4.627, 8.132, 5.492], [0.841, 7.464, 6.595], [4.285, 0.281, 5.426], [5.981, 8.01, 11.846], [5.505, 0.096, 11.233], [7.178, 9.74, 17.112], [8.89, 2.054, 14.381], [4.343, 5.45, 5.739], [10.321, 6.872, 9.23], [5.459, 6.836, 12.86], [9.355, 3.793, 10.381], [7.862, 5.931, 16.889], [0.956, 2.697, 12.236], [0.056, 6.074, 10.631], [7.962, 9.808, 11.782], [1.712, 0.873, 5.361], [6.715, 5.178, 17.819], [6.765, 3.606, 10.209], [3.886, 3.092, 20.756], [2.913, 6.081, 14.742], [5.233, 1.985, 13.187], [9.087, 8.338, 22.711], [0.202, 8.458, 15.9], [10.384, 3.087, 22.339], [2.472, 8.34, 21.238], [5.136, 3.088, 22.34], [6.607, 10.088, 20.948], [2.407, 9.291, 13.629], [0.162, 9.72, 17.542], [9.136, 6.587, 20.753], [1.828, 10.071, 18.545], [9.086, 1.34, 22.71], [10.384, 6.587, 22.338], [10.385, 10.086, 22.34], [7.721, 1.338, 21.235], [0.757, 3.957, 13.549], [0.116, 6.882, 17.184], [1.449, 4.783, 17.434], [0.381, 2.855, 17.156], [9.136, 10.086, 20.753], [3.838, 8.34, 22.714], [4.314, 3.195, 16.034], [7.722, 3.149, 14.58], [3.837, 4.844, 22.715], [2.471, 4.841, 21.239], [3.765, 6.841, 18.569], [6.025, 4.126, 16.809], [1.028, 4.838, 22.761], [3.837, 1.341, 22.713], [9.087, 4.839, 22.711], [1.359, 6.59, 20.95], [7.704, 4.846, 19.076], [9.137, 3.088, 20.752], [6.28, 8.337, 22.759], [1.372, 4.909, 15.358], [6.609, 3.087, 20.95], [8.799, 1.525, 12.84], [5.135, 10.087, 22.34], [1.54, 1.634, 15.956], [5.213, 1.451, 16.099], [6.28, 1.337, 22.761], [3.044, 6.258, 16.754], [1.358, 3.088, 20.951], [1.358, 10.09, 20.951], [7.722, 4.838, 21.235], [8.682, 1.408, 18.926], [2.471, 1.339, 21.239], [9.162, 6.379, 18.545], [8.183, 8.113, 19.022], [7.721, 8.338, 21.236], [4.839, 9.941, 16.356], [5.632, 6.228, 18.338], [3.835, 7.166, 13.061], [3.886, 10.089, 20.755], [5.135, 6.587, 22.339], [6.607, 6.587, 20.948], [3.887, 6.59, 20.755], [10.382, 4.712, 18.78], [1.141, 10.217, 14.904], [1.029, 8.338, 22.763], [4.375, 4.621, 14.617], [2.849, 0.264, 17.005], [10.223, 2.583, 19.03], [2.809, 3.193, 17.21], [2.736, 2.434, 14.709], [1.029, 1.337, 22.763], [2.588, 5.196, 19.048], [6.28, 4.836, 22.761], [2.361, 8.26, 19.136], [10.451, 0.058, 11.299], [1.453, 7.623, 14.497], [6.352, 9.888, 14.747], [2.353, 5.057, 12.936], [4.658, 8.603, 17.761], [6.412, 1.438, 14.552], [2.951, 3.487, 9.779], [8.679, 9.996, 18.585], [6.329, 6.553, 14.142], [1.937, 1.505, 11.275], [10.406, 2.415, 14.741], [4.106, 3.779, 12.777], [3.171, 0.268, 12.423], [7.074, 5.03, 15.096], [6.514, 8.1, 18.032], [2.24, 6.542, 11.644]]}, "run_times": ["melt and quench of 2 cells with the learned potential PET-MAD, 64 runs (159 atoms): 2,486 to 4,878 s each on 4 vCPUs (AMD EPYC, Intel Xeon).", "r²SCAN relaxation, 127 runs (159 atoms): 87 to 1,360 s each on 16 vCPUs (AMD EPYC, Intel Xeon).", "HSE06 single point, 4 runs (159 atoms): 569 to 758 s each on 16 vCPUs (Intel Xeon)."]}